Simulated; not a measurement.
{"formula": "NaCdAsO4", "space_group": "Pnma", "property": "large polarons", "method": {"name": "r²SCAN, by Fröhlich's model and Feynman's solution of it, from the band masses, the Born charges and the vibrations at Γ", "program": "dft", "known_error": "In our tests on six simple semiconductors and halides, the electrons' coupling lay within 20% of the value that follows from measurements in five (listed by Devreese, arXiv:cond-mat/0004497) and was half of it in CuCl (whose measured phonon we took from memory), and holes, edges of d or f bands and compounds of Pb, Bi or Po weren't tested."}, "notes": ["Spin–orbit coupling is left out. Where an edge is made of the levels of As, other than s levels, it can change that carrier's mass severalfold, and the other values change with the mass.", "Masses are in electron masses, at the polar phonons' energy from each band edge, and α is the Fröhlich coupling. The model leaves out short-range forces, which can trap a carrier whatever its α.", "Here k is in the reciprocal vectors of the cell that is given.", "The remaining notes are on the crystal's structure and ground state.", "The gap in r²SCAN is typically 20 to 30% too narrow, by our tests."], "caution": "Some of these results are doubtful; see the notes after them.", "structure": {"cell": {"a": 11.174, "b": 6.562, "c": 5.226}, "sites": [["Na", "4a", 0, 0, 0], ["Cd", "4c", 0.2182, 0.25, 0.4889], ["As", "4c", 0.3996, 0.25, 0.9348], ["O", "4c", 0.0402, 0.25, 0.6858], ["O", "4c", 0.3964, 0.25, 0.2559], ["O", "8d", 0.1714, 0.5486, 0.2934]], "relaxed_in": "r²SCAN", "starting_structure": "a measured one from the Crystallography Open Database"}, "values": {"electron_frohlich_coupling": 1.88, "electron_polaron_binding_meV": 100, "electron_polaron_mass_m_e": 0.52, "hole_frohlich_coupling": 5.79, "hole_polaron_binding_meV": null, "hole_polaron_mass_m_e": null, "mean_longitudinal_polar_phonon_meV": 52}, "ground_state": {"method": "r²SCAN", "program": "dft", "energy_above_hull_meV_per_atom": 0, "magnetic_order": "none"}, "notes_on_the_results": {"notes": ["ε∞ is 3.06 and ε₀ is 7.03, and 1/ε∞ − 1/ε₀, as a mean over directions, is 0.184. The longitudinal polar modes that screen most lie between 21 and 108 meV. One mean stands for them only roughly.", "Electrons, at Γ: the conductivity mass is 0.36, and α uses ⟨√m⟩² = 0.36. Summed over the polar modes, α is 1.88, and with a mean phonon of 52 meV the length √(ħ/2mω) is 14.2 Å. The polaron is bound by 99.9 meV, and its mass is 0.52.", "Holes, at Γ: the conductivity mass is 3.1, and α uses ⟨√m⟩² = 3.5. Summed over the polar modes, α is 5.79, and with a mean phonon of 52 meV the length √(ħ/2mω) is 4.6 Å. The polaron is bound by 335 meV, and its mass is 35. With the band's anisotropy, the coupling is taken to add to the polaron's mass as α = 6.70 would in a round band. By direction and band, the masses run from about 1.6 to 6.6 or more, so one mass stands for them only roughly. The polaron's binding and mass count as no value, since so strongly coupled a carrier may well trap itself and hop, which a large polaron's model doesn't describe. Another valley at the zone-boundary point k = (0, 0.5, 0.5), 0.09 eV further from the gap, is left out."]}, "run_times": {"this_property": ["r²SCAN DFPT Γ-point phonons, permittivity and Born charges with their ground state (28 atoms, 48 k-points, further k-points of its own for the field's response): 3.7 min on 16 vCPUs (Intel Xeon).", "r²SCAN single point with band energies (28 atoms, 24 k-points, bands at 56 k-points): 9 s on 16 vCPUs (AMD EPYC).", "r²SCAN single point with band energies, 3 runs (28 atoms, 24 k-points, bands at 4 k-points): 20 to 28 s each on 4 vCPUs (Intel Xeon), summing to 74 s.", "Together these used 67 vCPU-minutes."]}}